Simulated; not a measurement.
{"material": "amorphous SiO₂/largely crystalline HfO₂ with an oxide layer of 50% Gd and 50% Ge", "family": "dipole layers between amorphous silica and largely crystalline hafnia", "design": {"dopant": "Ge", "codopant": "Gd", "share": 50}, "added_cations_1e14_per_cm2": {"Gd": 3.63, "Ge": 3.63}, "method": "Learned potentials made this structure. NEP89 quenched the two films, and PET-MAD relaxed them, and then, with every mass set to 25 u, melted the middle of the stack at 5000 K, held it at 3200 K for 4.5 ps, cooled it to 1400 K in 9 ps and then to 100 K, and relaxed it. r²SCAN in VASP at 420 eV (PAW, Γ point, dipole correction) then relaxed it for up to 12 steps, towards 0.12 eV/Å. Atoms tagged 0 stayed where the potentials put them, and those tagged 2 moved as one body. A threshold shift is the vacuum step of a blank, which is the same stack with a layer of HfO₂, less this stack's. The learned potential is poor for open 4f shells, so it melted Y in place of Gd, and only the DFT relaxation tells the two apart. There Gd is trivalent, with its 4f electrons held in the core, so their levels are left out of the gap. Our DFT code has no PAW file of Eu, Gd or Yb with 4f in the core, so VASP calculated these cells. The undoped ones are our DFT code's.", "check_against_measurements": "This method missed its check: for six elements, differences between mean shifts were 0.32 V off, where 0.25 was allowed and predicting no change gives 0.44. That supports a large change's direction, and not its size. The other quantities are unchecked. Measured with Gd alone, in other stacks: about −0.35 V from a cap of unknown dose, though +0.11 V without the gate's silicon overlayer (Caraveo-Frescas et al., Applied Physics Letters, 2012). No measured shift was compared for Ge.", "limits": "There is no silicon channel, gate metal or fixed charge, and the layer was put at the interface by hand. The potentials have no explicit long-range electrostatics. PET-MAD's energies favour large dipoles more than r²SCAN's do, so it probably exaggerates differences between layers. The slab's free faces can set its gap. The melt's height is fixed by an assumed volume for each oxide, which the added thickness mostly repeats.", "note": "This is one small glass. Its step scatters from glass to glass by 0.6 to 1.2 V, depending on the layer, so only the mean of many is a prediction. A state's shares are of its weight inside VASP's PAW spheres, and another division would give other shares.", "zero_of_the_shifts": "The blank only adds HfO₂ to HfO₂, which should shift nothing, yet its vacuum step lies 0.26 ± 0.05 V from that of the stack with no layer, for an unknown cause. So the zero of these shifts is unsure by about that much, and those from the blank were mostly more negative than the measured ones.", "threshold_shift_of_all_cells_V": {"mean": -0.28, "standard_error": 0.069, "cells": 125, "mean_from_the_stack_with_no_layer": -0.024}, "r2SCAN": {"vacuum_step_hafnia_less_silica_eV": -1.308, "slab_gap_eV": 3.875, "highest_filled_state_shares": {"O": 0.95, "Si": 0.0, "Hf": 0.02, "Ge": 0.01, "Gd": 0.02}, "lowest_empty_state_shares": {"O": 0.37, "Si": 0.01, "Hf": 0.33, "Ge": 0.24, "Gd": 0.05}, "threshold_shift_V": -0.533, "largest_force_left_eV_per_angstrom": 0.075, "dopants": {"Gd": {"effective_coordination_number": 5.12, "oxygen_bond_angstrom": 2.291, "share_of_its_oxygens_on_Si": 0.47, "share_of_its_oxygens_on_Hf": 0.71}, "Ge": {"effective_coordination_number": 4.6, "oxygen_bond_angstrom": 1.821, "share_of_its_oxygens_on_Si": 0.17, "share_of_its_oxygens_on_Hf": 0.83}}, "Si_O_Si_bridges": 42, "oxygens_on_one_Si": 12, "O_O_bonds": 0}, "structure_from_the_learned_potentials": {"cell_angstrom": [10.5, 10.5, 29.0], "elements": "O Si O Si O O Si Si O Si O Si O O O O Si O O O O Si Si O O O Si O O O O O Si O O O O Si O O O O Si O O Si Si Si O O O Si O O Si O O O O O O Si Si O O O O O Si Si Si Si O Hf O O Hf O O O Hf Hf O O O Hf O Hf O Hf O O Hf O O O O Hf O O O O O Hf Hf O O Hf Hf O O Hf Hf O Hf O O Hf O O O O O O O O Hf O Hf O Hf O O O O O O Hf O O O Hf Hf Hf O Ge Gd O Gd O O O Ge O O O O Ge O O Gd O O Ge O Gd", "tags": "0011100001111100010101111001100101010111011010111111001101100000000000111122222221121211112122221211111121212222222221211112222111221212111121111111111111111111111111", "positions_angstrom": [[10.264, 2.8, 5.301], [2.263, 7.018, 6.845], [3.348, 7.033, 10.806], [5.029, 1.241, 11.755], [3.811, 9.289, 9.648], [3.798, 2.827, 8.09], [10.419, 5.594, 7.341], [8.931, 3.667, 5.81], [3.517, 6.931, 5.842], [6.063, 6.613, 11.047], [4.717, 2.332, 10.606], [3.478, 2.894, 9.719], [8.453, 4.25, 11.741], [5.956, 8.136, 10.388], [2.628, 7.058, 8.426], [5.298, 7.05, 7.666], [6.586, 6.3, 8.258], [7.556, 9.313, 17.387], [7.691, 7.498, 8.323], [9.12, 6.389, 10.296], [1.378, 5.684, 6.662], [9.684, 7.672, 13.708], [10.326, 3.0, 16.635], [8.897, 2.551, 9.71], [0.217, 0.475, 10.604], [4.754, 1.205, 6.149], [3.985, 2.627, 6.486], [5.899, 0.095, 10.875], [2.313, 10.413, 15.045], [5.816, 10.239, 8.119], [1.142, 0.468, 5.931], [8.679, 1.607, 12.228], [9.658, 3.0, 8.371], [9.076, 9.01, 13.071], [2.437, 2.69, 5.937], [5.008, 5.694, 11.904], [10.167, 6.987, 8.117], [8.687, 5.833, 11.736], [3.229, 4.419, 10.26], [3.898, 0.397, 12.573], [7.506, 3.908, 5.024], [1.37, 8.539, 10.378], [5.416, 9.545, 9.675], [3.308, 9.922, 7.241], [0.254, 3.035, 11.392], [5.055, 7.336, 6.079], [0.363, 9.653, 9.756], [9.073, 7.496, 9.15], [6.33, 5.695, 9.726], [5.946, 1.893, 12.912], [9.381, 8.996, 9.641], [3.453, 5.549, 11.401], [1.452, 8.335, 6.337], [1.031, 9.946, 8.338], [2.769, 8.034, 9.731], [2.288, 1.939, 10.259], [5.306, 8.948, 5.855], [2.479, 5.546, 12.68], [7.314, 6.646, 12.072], [5.923, 6.235, 5.213], [10.247, 4.506, 8.523], [1.723, 9.815, 6.916], [6.281, 4.722, 5.785], [6.855, 5.044, 7.274], [4.933, 3.802, 5.857], [8.547, 2.899, 7.192], [9.44, 5.187, 6.12], [0.447, 2.175, 7.786], [0.943, 2.064, 6.216], [4.836, 10.209, 6.814], [1.095, 1.642, 11.346], [9.138, 2.828, 11.318], [8.303, 0.327, 14.978], [0.71, 9.506, 18.503], [0.721, 6.369, 23.913], [0.716, 8.811, 23.975], [9.47, 2.423, 23.552], [2.467, 6.418, 21.954], [4.216, 6.368, 23.912], [2.468, 1.171, 21.97], [2.467, 7.664, 23.544], [5.696, 1.405, 19.772], [0.495, 1.628, 15.941], [9.467, 9.143, 22.162], [9.783, 8.358, 19.406], [5.97, 2.423, 23.552], [6.097, 5.49, 18.113], [6.692, 0.174, 16.162], [0.72, 8.171, 14.003], [2.702, 6.399, 19.751], [5.964, 6.422, 21.954], [4.15, 10.412, 20.323], [0.72, 5.006, 22.436], [2.468, 3.889, 22.155], [7.719, 8.811, 23.977], [0.718, 3.568, 23.971], [7.651, 10.473, 20.254], [9.468, 7.667, 23.545], [7.815, 5.224, 20.312], [4.769, 8.215, 16.951], [6.66, 2.237, 16.278], [4.542, 7.673, 19.669], [0.782, 5.728, 20.117], [9.373, 6.417, 19.786], [4.218, 10.257, 22.453], [0.624, 2.502, 19.976], [9.471, 6.419, 21.958], [2.552, 1.478, 16.271], [7.719, 10.259, 22.455], [5.97, 3.893, 22.157], [7.719, 1.126, 23.929], [2.468, 2.421, 23.553], [0.718, 10.258, 22.453], [9.472, 3.889, 22.153], [7.721, 5.005, 22.434], [0.721, 1.124, 23.929], [4.216, 8.809, 23.973], [9.236, 1.744, 19.73], [4.219, 1.123, 23.928], [6.112, 4.955, 15.609], [3.191, 5.62, 17.81], [5.465, 0.278, 18.101], [9.409, 2.764, 17.956], [5.969, 9.147, 22.165], [7.722, 3.568, 23.967], [5.969, 1.175, 21.97], [5.967, 7.665, 23.544], [1.003, 10.378, 20.334], [2.343, 6.966, 14.06], [9.36, 6.023, 17.76], [4.218, 5.005, 22.436], [2.467, 9.144, 22.162], [7.486, 7.719, 19.657], [9.469, 1.17, 21.972], [4.404, 1.047, 15.437], [7.716, 6.37, 23.907], [9.504, 0.184, 18.515], [2.3, 1.516, 19.976], [9.372, 3.902, 15.749], [2.251, 8.226, 18.883], [4.217, 3.566, 23.969], [4.976, 6.264, 16.654], [4.105, 9.263, 18.551], [6.036, 6.32, 19.905], [3.606, 8.403, 13.885], [4.018, 10.124, 14.206], [5.359, 3.073, 14.773], [9.024, 7.175, 15.125], [0.124, 0.051, 14.268], [3.273, 3.363, 15.772], [0.271, 8.472, 16.829], [1.256, 3.634, 17.212], [2.349, 4.818, 16.431], [4.238, 5.25, 20.368], [1.089, 6.015, 15.746], [3.481, 5.852, 15.321], [4.038, 2.451, 19.561], [8.181, 9.28, 19.005], [9.789, 6.341, 12.793], [2.404, 0.408, 18.048], [7.485, 0.015, 12.97], [1.265, 1.122, 12.841], [5.836, 9.826, 14.452], [10.137, 6.887, 16.441], [7.346, 2.507, 19.445], [7.633, 4.011, 17.165]]}, "structure_after_r2SCAN": {"cell_angstrom": [10.5, 10.5, 29.0], "elements": "O Si O Si O O Si Si O Si O Si O O O O Si O O O O Si Si O O O Si O O O O O Si O O O O Si O O O O Si O O Si Si Si O O O Si O O Si O O O O O O Si Si O O O O O Si Si Si Si O Hf O O Hf O O O Hf Hf O O O Hf O Hf O Hf O O Hf O O O O Hf O O O O O Hf Hf O O Hf Hf O O Hf Hf O Hf O O Hf O O O O O O O O Hf O Hf O Hf O O O O O O Hf O O O Hf Hf Hf O Ge Gd O Gd O O O Ge O O O O Ge O O Gd O O Ge O Gd", "tags": "0011100001111100010101111001100101010111011010111111001101100000000000111122222221121211112122221211111121212222222221211112222111221212111121111111111111111111111111", "positions_angstrom": [[10.264, 2.8, 5.301], [2.263, 7.018, 6.845], [3.293, 6.968, 10.869], [5.384, 1.294, 11.644], [3.896, 9.208, 9.67], [3.798, 2.827, 8.09], [10.419, 5.594, 7.341], [8.931, 3.667, 5.81], [3.517, 6.931, 5.842], [6.203, 6.618, 11.068], [4.932, 2.354, 10.516], [3.618, 2.857, 9.714], [8.636, 4.282, 11.752], [6.055, 8.127, 10.416], [2.628, 7.058, 8.426], [5.298, 7.05, 7.666], [6.586, 6.3, 8.258], [8.412, 9.469, 17.215], [7.691, 7.498, 8.323], [9.132, 6.434, 10.283], [1.378, 5.684, 6.662], [10.233, 7.651, 13.568], [11.11, 3.127, 16.47], [8.962, 2.559, 9.743], [0.333, 0.483, 10.63], [4.754, 1.205, 6.149], [3.985, 2.627, 6.486], [6.119, 0.087, 10.746], [2.958, 10.485, 14.987], [5.816, 10.239, 8.119], [1.142, 0.468, 5.931], [9.035, 1.7, 12.288], [9.658, 3.0, 8.371], [9.62, 8.984, 12.94], [2.437, 2.69, 5.937], [5.115, 5.736, 11.899], [10.167, 6.987, 8.117], [8.836, 5.867, 11.745], [3.355, 4.374, 10.259], [4.29, 0.516, 12.556], [7.506, 3.908, 5.024], [1.415, 8.541, 10.377], [5.496, 9.515, 9.659], [3.308, 9.922, 7.241], [0.48, 3.072, 11.264], [5.055, 7.336, 6.079], [0.412, 9.66, 9.774], [9.082, 7.53, 9.136], [6.4, 5.694, 9.736], [6.421, 1.939, 12.68], [9.411, 9.025, 9.653], [3.567, 5.478, 11.408], [1.452, 8.335, 6.337], [1.031, 9.946, 8.338], [2.807, 7.992, 9.757], [2.48, 1.847, 10.235], [5.306, 8.948, 5.855], [2.736, 5.394, 12.776], [7.44, 6.631, 12.123], [5.923, 6.235, 5.213], [10.247, 4.506, 8.523], [1.723, 9.815, 6.916], [6.281, 4.722, 5.785], [6.855, 5.044, 7.274], [4.933, 3.802, 5.857], [8.547, 2.899, 7.192], [9.44, 5.187, 6.12], [0.447, 2.175, 7.786], [0.943, 2.064, 6.216], [4.836, 10.209, 6.814], [1.274, 1.644, 11.317], [9.359, 2.891, 11.31], [8.879, 0.308, 14.786], [1.613, 9.653, 18.314], [1.647, 6.526, 23.71], [1.642, 8.968, 23.771], [10.397, 2.58, 23.348], [3.393, 6.575, 21.751], [5.143, 6.525, 23.708], [3.394, 1.328, 21.767], [3.393, 7.821, 23.34], [6.585, 1.521, 19.596], [1.193, 1.704, 15.839], [10.393, 9.3, 21.958], [10.706, 8.49, 19.2], [6.896, 2.58, 23.349], [6.947, 5.718, 17.9], [7.331, 0.211, 16.006], [1.3, 8.081, 13.774], [3.614, 6.53, 19.558], [6.891, 6.579, 21.75], [5.041, 10.547, 20.14], [1.646, 5.162, 22.233], [3.394, 4.046, 21.951], [8.645, 8.968, 23.773], [1.644, 3.724, 23.767], [8.571, 10.624, 20.072], [10.394, 7.824, 23.341], [8.708, 5.386, 20.119], [5.626, 8.382, 16.76], [7.408, 2.274, 16.105], [5.426, 7.824, 19.487], [1.701, 5.872, 19.948], [10.281, 6.568, 19.619], [5.144, 10.414, 22.249], [1.53, 2.604, 19.769], [10.397, 6.576, 21.754], [3.26, 1.626, 16.096], [8.645, 10.416, 22.251], [6.896, 4.05, 21.954], [8.646, 1.282, 23.726], [3.395, 2.578, 23.349], [1.644, 10.414, 22.25], [10.398, 4.046, 21.949], [8.648, 5.162, 22.23], [1.648, 1.281, 23.726], [5.142, 8.966, 23.769], [10.124, 1.883, 19.548], [5.146, 1.28, 23.724], [6.869, 5.05, 15.427], [4.064, 5.707, 17.637], [6.321, 0.381, 17.95], [10.251, 2.924, 17.828], [6.895, 9.304, 21.961], [8.648, 3.725, 23.764], [6.895, 1.332, 21.767], [6.894, 7.822, 23.34], [1.929, 10.491, 20.143], [2.972, 6.998, 13.933], [10.242, 6.164, 17.637], [5.144, 5.162, 22.232], [3.393, 9.3, 21.958], [8.41, 7.876, 19.504], [10.395, 1.327, 21.768], [5.087, 1.109, 15.344], [8.642, 6.527, 23.704], [10.418, 0.329, 18.343], [3.21, 1.64, 19.781], [10.138, 4.024, 15.602], [3.122, 8.336, 18.642], [5.144, 3.723, 23.765], [5.81, 6.408, 16.433], [4.963, 9.387, 18.376], [6.946, 6.492, 19.706], [4.195, 8.463, 13.704], [4.588, 10.165, 14.114], [6.107, 3.138, 14.571], [9.708, 7.262, 15.075], [0.646, -0.002, 14.325], [4.054, 3.47, 15.548], [1.047, 8.689, 16.601], [2.086, 3.715, 16.98], [3.188, 4.937, 16.252], [5.162, 5.417, 20.176], [1.892, 6.182, 15.664], [4.261, 5.997, 15.15], [4.948, 2.576, 19.388], [9.098, 9.428, 18.807], [10.043, 6.316, 12.695], [3.257, 0.566, 17.875], [7.978, -0.059, 12.755], [1.556, 1.166, 12.802], [6.41, 9.856, 14.303], [10.93, 7.064, 16.308], [8.206, 2.636, 19.266], [8.381, 4.068, 17.03]]}, "run_times": ["melt and quench of 2 cells with the learned potential PET-MAD, 64 runs (166 atoms): 2,104 to 4,694 s each on 4 vCPUs (AMD EPYC, Intel Xeon).", "r²SCAN relaxation in VASP, 128 runs (166 atoms): 551 to 18,823 s each on 16 vCPUs (AMD EPYC, Intel Xeon).", "HSE06 single point in VASP, 4 runs (166 atoms): 1,430 to 2,333 s each on 16 vCPUs (AMD EPYC, Intel Xeon)."]}